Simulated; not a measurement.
{"reaction": "HfEt(NMe2)3 → Hf(NMe2)3 + Et", "what": "Loss of Et from tris(dimethylamido)(ethyl)hafnium as a radical, in the gas", "ligands": {"Et": "ethyl", "NMe2": "dimethylamido"}, "about": "Each species is calculated as one uncharged molecule in vacuum, in its lowest form found, whatever its form in a real solid, liquid or vapour. Molecules are chosen to fill series, and some have never been made.", "series": ["Loss of Et from MEt(NMe2)3 as a radical, in the gas", "Loss of X from Hf(NMe2)3X as a radical, in the gas", "Loss of Et from HfEtZ3 as a radical, in the gas"], "method": {"program": "The DFT code, in Gaussian basis sets, with all electrons and scalar relativity (X2C).", "structures": "Shapes, conformers and spins were searched with the learned potential OrbMol-v2. The lowest few of each spin were then relaxed in PBE0-D3(BJ), which also gave the harmonic vibrations. That used x2c-TZVPPall on C and H, and the energies' basis on other atoms.", "energies": "Single points on those structures, each with a search for lower electronic states, in x2c-TZVPPall (quadruple zeta from K on) with added diffuse functions, and with no counterpoise correction. Open shells are unrestricted, and so is a singlet where that lowers it. Each species has the spin that is lowest in ωB97M-V, which is the main method. ωB97M(2) is a double hybrid. Its second-order term can fail badly for a partly filled d shell, above all in the first row.", "CCSD(T)": "On restricted Hartree–Fock orbitals, in x2c-TZVPPall, plus MP2's change on going to x2c-QZVPPall with added diffuse functions. Hf to Hg instead have cc-pwCVTZ-PP and cc-pwCVQZ-PP, with core potentials. The valence is correlated, with any shells just under it, and the rest is frozen. It isn't extrapolated to a complete basis.", "thermal_terms": "An ideal gas at 1 bar, of rigid rotors with PBE0-D3(BJ)'s unscaled harmonic vibrations. The entropy of modes under about 100 cm⁻¹ is damped by Grimme's formula. Only one conformer counts, so entropies and free energies of floppy molecules are rough. All the methods share these terms, and the spin–orbit shift.", "charges_and_bond_orders": "Intrinsic charges and spin populations come from the DFT code's own form of intrinsic atomic orbitals, and bond orders are Wiberg–Mayer indices in similar orbitals.", "spin_orbit_coupling": "Its shift is that of self-consistent two-component PBE0, in a triple-zeta basis with spin–orbit core potentials on heavy atoms. A light degenerate radical has its first-order lowering instead, and a free F, Cl or Br atom has its hydride's shift plus that lowering (an atom's from the DFT code's built-in PBE atom)."}, "check_against_measurements": "This reaction counts as unchecked, as the check had too few cases like it. On 30 measured transition metals' bond enthalpies (nearly all to F, Cl or methyl, and none of them to Zr or Hf), ωB97M-V is off by a mean of 18 kJ/mol (4.8%), and passes the marks that were set beforehand.", "check_of_the_search": "Of 139 random reactions that were searched again, with 2.5 times the effort and other random starts, 0 of 263 species and 2 of 32 saddles came out over 4 kJ/mol lower. The largest fall in a barrier was 41 kJ/mol (13%). The reaction enthalpies moved by a mean of 0.1 kJ/mol (0.04%). That leaves out 1 whose repeat hadn't ended.", "products_less_reactants": {"enthalpy_at_298_K_kJ_per_mol": {"ωB97M-V": 315.4, "PBE0-D3(BJ)": 295.8, "r²SCAN-D4": 281.0, "ωB97M(2)": 314.8, "CCSD(T)": 308.7}, "agreement": "The 5 values agree on its sign. They span 34 kJ/mol, or 11% of ωB97M-V's.", "its_parts_kJ_per_mol": {"ωB97M-V electronic energy": 323.8, "spin–orbit shift": 0.4, "PBE0-D3(BJ) zero-point energy": -11.2, "heating to 298 K": 2.5}, "PBE0-D3(BJ)_entropy_at_298_K_J_per_mol_K": 181, "ωB97M-V_Gibbs_energy_at_1_bar_kJ_per_mol": {"298 K": 261, "500 K": 223, "700 K": 186}, "D3(BJ)_dispersion's_part_of_PBE0's_value_kJ_per_mol": 17.5}, "the_broken_bond_in_PBE0-D3(BJ)": {"ligand": "Et", "distances_Å": {"Hf–C": 2.243}, "bond_order": 0.77, "relaxed_force_constant_N_per_m": 174, "ligand's_intrinsic_charge_e": -0.44, "ligand's_Bader_charge_e": -0.6, "electronic_energy_to_part_the_unrelaxed_fragments_kJ_per_mol": 351, "their_relaxation_afterwards_kJ_per_mol": {"the rest": -6, "the ligand": -41}}, "ceilings_on_the_rate": {"method": "A rough ceiling, as no path was searched: the equilibrium constant, times the rate at which the two products would rejoin if every collision of hard spheres 5 Å across did so, and at most kT/h. A barrier to rejoining, a change of spin or the need to line up makes the real rate lower, perhaps by powers of ten. It's the forward rate alone, in the high-pressure limit, so a small molecule at a reactor's pressure can be far slower, and a surface far faster. The rates aren't checked against measurements, and an error of 10 kJ/mol changes one 8-fold at 300 °C. The methods share their entropies, whose error can be tenfold too, and isn't in the spread.", "200 °C": {"log10_of_the_rate_per_s": {"ωB97M-V": -15.3, "PBE0-D3(BJ)": -13.2, "r²SCAN-D4": -11.5, "ωB97M(2)": -15.3, "CCSD(T)": -14.6}, "spread_across_methods_in_powers_of_ten": 3.8, "in_ωB97M-V": {"set_by": "the products' parting", "ΔH_kJ_per_mol": 314, "log10_of_the_prefactor_of_exp(−ΔH/RT)_per_s": 19.3}}, "300 °C": {"log10_of_the_rate_per_s": {"ωB97M-V": -9.3, "PBE0-D3(BJ)": -7.5, "r²SCAN-D4": -6.1, "ωB97M(2)": -9.2, "CCSD(T)": -8.7}, "spread_across_methods_in_powers_of_ten": 3.1, "in_ωB97M-V": {"set_by": "the products' parting", "ΔH_kJ_per_mol": 313, "log10_of_the_prefactor_of_exp(−ΔH/RT)_per_s": 19.3}}, "400 °C": {"log10_of_the_rate_per_s": {"ωB97M-V": -5.0, "PBE0-D3(BJ)": -3.5, "r²SCAN-D4": -2.3, "ωB97M(2)": -5.0, "CCSD(T)": -4.5}, "spread_across_methods_in_powers_of_ten": 2.7, "in_ωB97M-V": {"set_by": "the products' parting", "ΔH_kJ_per_mol": 312, "log10_of_the_prefactor_of_exp(−ΔH/RT)_per_s": 19.2}}}, "species": [{"species": "HfEt(NMe2)3", "name": "tris(dimethylamido)(ethyl)hafnium", "formula": "C8H23HfN3", "spin": "singlet", "starts_relaxed": {"by the learned potential": 32, "by DFT, until clearly higher": 1}, "in_PBE0-D3(BJ)": {"bonds_to_the_centre": [{"ligand": "Et", "count": 1, "distances_Å": {"Hf–C": 2.243}, "bond_order": 0.77, "relaxed_force_constant_N_per_m": 174, "ligand's_intrinsic_charge_e": -0.44}, {"ligand": "NMe2", "count": 3, "distances_Å": {"Hf–N": 2.025}, "bond_order": 1.0, "relaxed_force_constant_N_per_m": 308, "ligand's_intrinsic_charge_e": -0.31}], "angles_degrees": {"C–Hf–N": [106, 108], "N–Hf–N": [112]}, "centre's_charge_e": {"intrinsic": 1.36, "Bader": 2.38}, "dipole_moment_D": 1.33, "highest_filled_level_eV": -5.97, "orbital_gap_eV": 5.66, "zero_point_energy_kJ_per_mol": 806.6, "entropy_at_298_K_J_per_mol_K": 608, "strongest_harmonic_infrared_bands_[cm⁻¹,km/mol]": [[984, 345], [1295, 164], [2969, 607], [3007, 331], [3051, 141]], "atoms_Å": "Hf 0.000 0.000 0.000; C -1.336 2.639 -1.292; C -0.272 2.208 -0.283; H -1.092 2.301 -2.303; H -1.462 3.726 -1.347; H -2.318 2.221 -1.047; H -0.511 2.630 0.705; H 0.695 2.656 -0.552; C 1.508 -1.461 -2.372; N 0.347 -0.814 -1.821; C -0.737 -0.725 -2.770; H 2.307 -1.518 -1.630; H 1.285 -2.487 -2.696; H 1.899 -0.923 -3.248; H -1.606 -0.220 -2.331; H -1.073 -1.717 -3.104; H -0.456 -0.152 -3.665; C 1.702 -0.722 2.580; N 1.581 -0.199 1.246; C 2.828 0.322 0.738; H 0.741 -1.103 2.932; H 2.042 0.045 3.291; H 2.424 -1.550 2.628; H 3.216 1.142 1.360; H 2.703 0.726 -0.275; H 3.607 -0.452 0.683; C -2.719 -1.593 0.362; N -1.722 -0.668 0.827; C -2.061 -0.082 2.103; H -2.431 -2.020 -0.600; H -3.699 -1.110 0.237; H -2.858 -2.427 1.065; H -2.158 -0.842 2.892; H -3.007 0.477 2.062; H -1.288 0.624 2.430"}}, {"species": "Hf(NMe2)3", "name": "tris(dimethylamido)hafnium", "formula": "C6H18HfN3", "spin": "doublet", "⟨S²⟩_in_ωB97M-V": 0.752, "starts_relaxed": {"by the learned potential": 32, "by DFT, until clearly higher": 1}, "in_PBE0-D3(BJ)": {"bonds_to_the_centre": [{"ligand": "NMe2", "count": 3, "distances_Å": {"Hf–N": 2.024}, "bond_order": 1.01, "relaxed_force_constant_N_per_m": 302, "ligand's_intrinsic_charge_e": -0.33}], "angles_degrees": {"N–Hf–N": [120]}, "centre's_charge_e": {"intrinsic": 0.98, "Bader": 1.86}, "centre's_intrinsic_spin_population": 1.04, "dipole_moment_D": 0.32, "highest_filled_level_eV": -4.0, "orbital_gap_eV": 3.04, "zero_point_energy_kJ_per_mol": 639.5, "entropy_at_298_K_J_per_mol_K": 534, "strongest_harmonic_infrared_bands_[cm⁻¹,km/mol]": [[984, 354], [1293, 151], [2971, 678], [3010, 225], [3069, 131]], "atoms_Å": "Hf 0.000 0.000 0.000; C 2.575 1.302 -0.858; N 1.780 0.101 -0.957; C 2.414 -0.897 -1.779; H 2.723 1.781 -1.837; H 3.569 1.097 -0.437; H 2.100 2.036 -0.198; H 3.382 -1.215 -1.366; H 2.600 -0.523 -2.796; H 1.783 -1.784 -1.875; C -2.120 1.656 1.350; N -0.992 1.705 0.450; C -0.739 3.041 -0.024; H -1.969 2.306 2.224; H -3.052 1.972 0.860; H -2.275 0.643 1.735; H 0.094 3.054 -0.732; H -1.612 3.456 -0.546; H -0.493 3.728 0.798; C -0.179 -3.003 0.102; N -0.945 -1.782 0.170; C -2.350 -2.036 0.350; H 0.892 -2.793 0.006; H -0.301 -3.609 1.011; H -0.474 -3.627 -0.754; H -2.553 -2.567 1.292; H -2.920 -1.104 0.363; H -2.756 -2.652 -0.465"}}, {"species": "Et", "name": "ethyl radical", "formula": "C2H5", "smiles": "[CH2]C", "spin": "doublet", "⟨S²⟩_in_ωB97M-V": 0.753}], "run_times": ["search over shapes, conformers and spins, with the learned potential OrbMol-v2, 3 runs (7 to 35 atoms): 14 to 424 s each on 4 vCPUs (AMD EPYC, Intel Xeon).", "PBE0-D3(BJ) relaxations and vibrations, in the DFT code, 2 runs (28 to 35 atoms): 367 to 565 s each on 16 vCPUs (AMD EPYC).", "single points in four functionals, with PBE0's charges and bond orders, in the DFT code, 2 runs (28 to 35 atoms): 234 to 289 s each on 16 vCPUs (AMD EPYC).", "PBE0-D3(BJ) relaxations and vibrations, in the DFT code (7 atoms): 20 s on 4 vCPUs (AMD EPYC).", "single points in four functionals, with PBE0's charges and bond orders, in the DFT code (7 atoms): 19 s on 4 vCPUs (AMD EPYC).", "PBE0 single points without and with spin–orbit coupling, in the DFT code (35 atoms): 40 s on 16 vCPUs (AMD EPYC).", "CCSD(T) in a triple-zeta basis, and MP2 in a quadruple-zeta one, in the DFT code, 2 runs (28 to 35 atoms): 97 to 174 s each on one H100.", "PBE0 single points without and with spin–orbit coupling, in the DFT code (28 atoms): 122 s on 8 vCPUs (AMD EPYC).", "PBE0 single points without and with spin–orbit coupling, in the DFT code (7 atoms): 6 s on 4 vCPUs (AMD EPYC).", "CCSD(T) in a triple-zeta basis, and MP2 in a quadruple-zeta one, in the DFT code (7 atoms): 9 s on 4 vCPUs (AMD EPYC).", "PBE0-D3(BJ) single points of the two unrelaxed fragments, in the DFT code (28 atoms): 47 s on 8 vCPUs (AMD EPYC)."]}